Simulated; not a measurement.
{"formula": "Sc3ZrSb4", "space_group": "Cmmm", "property": "relaxed structure and formation energy", "method": {"name": "r²SCAN+rVV10", "program": "dft"}, "notes": ["A learned potential took the relaxation's first steps, and DFT finished it. No distortion of lower symmetry was looked for, except any that an order of spins or orbitals brings, so the crystal may be unstable against one.", "The values with spin–orbit coupling rest on a further run, with no atom moved. All the others leave it out.", "The hull is built from a list of measured and predicted phases of these elements, in the same method. Most of those were relaxed by a learned potential and then loosely by DFT, which in a few left the potential's cell as it was.", "In our tests the cohesive energies of 22 transition metals missed by 0.4 eV per atom on average, and a compound carries its elements' errors in proportion.", "The states at the Fermi level are averaged over about 0.1 eV.", "A label such as Sc1 counts that element's sites, in the structure's order.", "The formation energy is relative to hcp Sc (ferromagnetic in r²SCAN+rVV10, unlike the real metal; the moments lower that metal by about 40 meV per Sc atom), ω-Zr (lower in r²SCAN+rVV10 than its usual form) and rhombohedral Sb.", "Our list of phases has no other structure of this formula, so none was compared."], "structure": {"cell": {"a": 8.275, "b": 11.688, "c": 4.126}, "sites": [["Sc", "2a", 0, 0, 0], ["Sc", "4f", 0.25, 0.25, 0.5], ["Zr", "2b", 0.5, 0, 0], ["Sb", "4h", 0.2491, 0, 0.5], ["Sb", "4i", 0, 0.2495, 0]], "relaxed_in": "r²SCAN+rVV10", "before_relaxation": {"source": "a calculated one from the Alexandria database", "space_group": "Cmmm", "cell": {"a": 8.311, "b": 11.731, "c": 4.153}, "sites": [["Sc", "2a", 0, 0, 0], ["Sc", "4f", 0.25, 0.25, 0.5], ["Zr", "2b", 0.5, 0, 0], ["Sb", "4h", 0.2488, 0, 0.5], ["Sb", "4i", 0, 0.2495, 0]]}}, "values": {"formation_energy_eV_per_atom": -1.039, "energy_above_hull_meV_per_atom": 18, "cohesive_energy_eV_per_atom": 4.76, "band_gap_eV": 0.0, "states_at_fermi_level_per_eV_per_atom": 0.3, "unenhanced_sommerfeld_coefficient_mJ_per_K2_per_mol_of_atoms": 0.72, "density_g_per_cm3": 5.94, "volume_Å3_per_atom": 24.94, "magnetic_order": "none", "formation_energy_with_spin_orbit_eV_per_atom": -1.04, "band_gap_with_spin_orbit_eV": 0.0, "states_at_fermi_level_with_spin_orbit_per_eV_per_atom": 0.31, "dimensions_of_bonding": 3, "is_polar": false, "nearest_neighbours_Å": {"Sc–Sb": 2.92, "Zr–Sb": 2.93}, "neighbours": {"Sc1": "6 Sb at 2.92 Å [octahedron]", "Sc2": "6 Sb at 2.92 Å [octahedron]", "Zr": "6 Sb at 2.93 Å [octahedron]", "Sb1": "4 Sc at 2.92 Å and 2 Zr at 2.93 Å", "Sb2": "5 Sc at 2.92 Å and 1 Zr at 2.93 Å"}, "lowest_mixture_of_other_formulas": [{"formula": "ScSb", "space_group": "Fm-3m", "share_of_atoms": 0.75, "formation_energy_eV_per_atom": -1.13, "structure_is_from": "the Materials Project"}, {"formula": "ZrSb", "space_group": "P2_13", "share_of_atoms": 0.25, "formation_energy_eV_per_atom": -0.836, "structure_is_from": "the Materials Project"}], "energy_above_that_mixture_meV_per_atom": 18}, "notes_on_the_results": {"notes": ["No lower state came from starting with parallel or opposed spins."], "on_the_method": {"known_error": "On compounds with a large volume per atom in our tests, it missed measured formation enthalpies by 0.06 eV per atom and volumes by 1.7% on average. Its competing phases and elements may have used any of our builds. Put on one zero, their energies agreed within 0.13 meV per atom in nine of ten, but about one magnetic run in fifty ended in another state."}}, "run_times": {"relaxation_and_ground_state": ["The learned potential PET-MAD, first guess at the structure, which DFT may not use (8 atoms): 9 s on 4 vCPUs (AMD EPYC).", "r²SCAN+rVV10 single point, 7 runs (8 atoms): from 10 s (144 k-points, light settings) to 21 s (432 k-points) on 4 vCPUs (AMD EPYC), summing to 99 s.", "r²SCAN+rVV10 single point, 4 runs (16 atoms, spin-polarised, light settings): from 10 s (72 k-points) to 25 s (160 k-points) on 16 vCPUs (AMD EPYC), summing to 58 s.", "r²SCAN+rVV10 relaxation (8 atoms, 225 k-points, 4 steps): 9 s on 16 vCPUs (AMD EPYC).", "r²SCAN+rVV10 single point with band energies (8 atoms, 240 k-points, bands at 185 k-points): 14 s on 16 vCPUs (AMD EPYC).", "r²SCAN+rVV10 single point with density of states (8 atoms, 96 k-points, 768-point k-mesh for the density of states): 9 s on 16 vCPUs (AMD EPYC).", "r²SCAN+rVV10+SOC single point with density of states (8 atoms, 96 k-points, 768-point k-mesh for the density of states): 27 s on 16 vCPUs (AMD EPYC).", "Together these used 38 vCPU-minutes."]}}